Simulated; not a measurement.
{"formula": "ZrCrAl5", "space_group": "P4/mmm", "property": "magnetic moments under pressure", "method": {"name": "r²SCAN, from cells of slightly less and more volume with the shape and atoms relaxed, at 0 K", "program": "dft", "known_error": "In our tests of r²SCAN on three strongly magnetic metals, the net moment's fall with pressure was within 12% of the measured one in two of them, but three times too small in YFe₂, and in 29 crystals whose d ln m/d ln V was 1 or more, another meta-GGA found no magnetic order in half, and typically differed by a factor of two in the rest."}, "notes": ["The remaining notes are on the crystal's structure and ground state.", "r²SCAN puts the magnetic metals Cr, Fe and Co too low in energy beside many of their compounds, so one that has been made can seem unstable, most of all where that element is among its competing phases.", "r²SCAN can give a metal moments that are too large, or that the real one lacks, and can choose the wrong order."], "values": {"log_moment_slope_with_log_volume": 1.44, "hydrostatic_bulk_modulus_GPa": 96.7}, "structure": {"cell": {"a": 4.192, "c": 6.852}, "sites": [["Zr", "1a", 0, 0, 0], ["Cr", "1b", 0, 0, 0.5], ["Al", "1c", 0.5, 0.5, 0], ["Al", "4i", 0, 0.5, 0.2956]], "relaxed_in": "r²SCAN", "starting_structure": "a guess, made by putting other elements into a known structure and scaling its cell"}, "ground_state": {"method": "r²SCAN", "program": "dft", "energy_above_hull_meV_per_atom": 122, "magnetic_order": "ferromagnetic"}, "notes_on_the_results": {"notes": ["With 2% less and more volume (steps of 0.02 in ln V), and the shape and atoms relaxed, in the same magnetic order, the pressure changes by +2.02 and −1.85 GPa, which is a bulk modulus of 96.7 GPa. Each 1% of volume changes a by 0.38% and c by 0.24%.", "The integral of the spin density's size, which is 0.53 μB per atom, changes by −2.87% when squeezed and by +2.91% when stretched, so d ln m/d ln V is 1.44. The net moment changes by −0.065 and +0.077 μB per formula unit."]}, "run_times": {"this_property": ["r²SCAN relaxation in a fixed cell, 7 runs (7 atoms, 720 k-points, spin-polarised): from 6 s (2 steps) to 17 s (3 steps) on 16 vCPUs, summing to 71 s."]}}